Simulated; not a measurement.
{"formula": "Cs2Hg2P2Se6", "space_group": "C2/m", "property": "orbital make-up of the electronic states", "method": {"name": "r²SCAN+rVV10, with Löwdin's projections of the states", "program": "our DFT code", "known_error": "In our tests on 61 crystals, our DFT code and VASP agreed within 0.05 eV on a centre and 1 point on a share nine times in ten, but another choice of orbitals often changes a share by 10 to 60% of itself, and typically moves a centre by 0.1 eV, or by 0.3 for an early metal's d and 0.7 for a metal's p."}, "notes": ["Our DFT code projects the states on free atoms' orbitals, made orthogonal by Löwdin's method, and our own script averages over energy, so counts and shares are approximate.", "A shell's centre is the mean energy of the middle 80% of its filled states, over all its element's atoms, and its marks are the means around their 10% and 90% points. Its count includes its share of the bonds, so a formally empty shell has one too.", "Energies are from the valence-band top, and states are counted down to −17 eV. A shell may have gaps between its marks, so its centre is a mean and needn't be a level. Weight in a distant band can pull a mark far out, and the centre too.", "The shares of the highest filled and the lowest empty state are means over any states that are degenerate with them. Those within 0.3 eV can differ, since a flatter band nearby can outweigh that state.", "The empty d shell of Cs isn't projected on, so the other atoms' shares take in part of that weight.", "These states are calculated without spin–orbit coupling, which would split Cs 5p, Hg 5d and Se 4p.", "The remaining notes are on the crystal's structure and ground state.", "Without spin–orbit coupling, a narrow gap in r²SCAN+rVV10 of a compound of Sb, Te, Hg or Tl can be too wide as well as too narrow."], "caution": "Some of these results are doubtful; see the notes after them.", "structure": {"cell": {"a": 12.267, "b": 8.164, "c": 8.379, "beta": 115.17}, "sites": [["Cs", "4i", 0.1889, 0, 0.7247], ["Hg", "4g", 0, 0.1652, 0], ["P", "4i", 0.4763, 0, 0.3521], ["Se", "4i", 0.2822, 0, 0.2062], ["Se", "8j", 0.0714, 0.2773, 0.3281]], "relaxed_in": "r²SCAN+rVV10", "starting_structure": "a calculated one from the Alexandria database"}, "values": {"filled_shells": {"Cs 5p": {"electrons_per_atom": 6.0, "centre_eV": -8.29, "lower_mark_eV": -8.4, "upper_mark_eV": -8.1}, "Hg 5d": {"electrons_per_atom": 9.9, "centre_eV": -6.91, "lower_mark_eV": -7.7, "upper_mark_eV": -6.0}, "P 3p": {"electrons_per_atom": 3.0, "centre_eV": null, "lower_mark_eV": null, "upper_mark_eV": -3.1}, "Se 4p": {"electrons_per_atom": 4.6, "centre_eV": -2.49, "lower_mark_eV": -6.4, "upper_mark_eV": -0.9}}, "shares_within_0.3_eV_of_the_valence_band_top_percent": {"Se 4p": 62, "P 3p": 4, "Hg 5d": 3, "the rest": 31}, "shares_within_0.3_eV_of_the_conduction_band_bottom_percent": {"Se 4p": 34, "P 3p": 10, "Hg 5d": 1, "the rest": 56}, "shares_of_the_highest_filled_state_percent": {"Se 4p": 66, "Hg 5d": 4, "P 3p": 2, "the rest": 29}, "shares_of_the_lowest_empty_state_percent": {"Se 4p": 21, "P 3p": 17, "Hg 5d": 1, "the rest": 61}}, "ground_state": {"method": "r²SCAN+rVV10", "program": "our DFT code", "energy_above_hull_meV_per_atom": 73, "magnetic_order": "none"}, "notes_on_the_results": {"notes": ["Part of P 3p lies far down, among the s bands, which pull its lower mark down to −13.3 eV, and can pull its centre too, which comes out at −6.67 eV, so neither is given as a value.", "The highest energy at which Cs 5p holds most of the states is −8.02 eV, and the next band begins 0.15 eV above that.", "The rest of the states lies in shells that aren't named, such as most elements' outer s, or in no orbital, as between the atoms. At the conduction-band bottom it is so large that the named shells are a poor description. Most metals' empty p shells aren't projected on, so their neighbours' counts and shares take in part of that weight."]}, "run_times": {"this_property": ["Our DFT code, r²SCAN+rVV10 single point with density of states (12 atoms, 4×4×4 k-mesh, 648-point k-mesh for the density of states): 75 s on 16 vCPUs (Intel Xeon)."]}}